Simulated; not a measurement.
{"formula": "LiSrAs", "space_group": "Pnma", "property": "Seebeck coefficient against doping and temperature", "of": {"carriers": "electrons"}, "method": {"name": "Boltzmann equation at a constant relaxation time, on HSE06's bands with spin–orbit coupling, as our own script fitted them to its levels and r²SCAN's", "program": "The DFT code and BoltzTraP2 26.3.1", "known_error": "In our only tests with gaps over 1 eV in r²SCAN, on three oxides and TiCoSb, whose gaps reach 2.2 eV, it fell short of all 14 measured coefficients, typically by a third. Our checks add no k-points between the lines that a note describes, so a value can occasionally be off by several times what they show, above all where many bands cross near an edge, as in a supercell."}, "notes": ["Each mass is that of one parabolic band with as many electrons and the same conductivity or Seebeck coefficient.", "The values without an axis are for grains of all orientations side by side.", "While one sign of carrier conducts, the coefficient depends on how the relaxation time changes with energy, and not on its length. The second set of values has scattering in proportion to the density of states, which in doped crystals missed measurements by more, nearly always falling short, and sometimes had the wrong sign.", "Doping only moves the Fermi level in the static crystal's bands, which is crude at 10²¹ per cm³. Phonon drag and polarons are left out, and whether the crystal can be so doped or so heated isn't calculated.", "The remaining notes are on the crystal's structure and ground state.", "The gap in r²SCAN is typically 20 to 30% too narrow, by our tests."], "structure": {"cell": {"a": 7.632, "b": 4.512, "c": 8.086}, "sites": [["Li", "4c", 0.1533, 0.25, 0.0702], ["Sr", "4c", 0.0078, 0.25, 0.7036], ["As", "4c", 0.2764, 0.25, 0.4048]], "relaxed_in": "r²SCAN", "starting_structure": "a measured one from the Crystallography Open Database"}, "values": {"net_doping_per_cm3": [1e+18, 1e+19, 1e+20, 1e+21], "seebeck_coefficient_microvolt_per_K": {"300 K": [-440, -249, -116, -45], "600 K": [-575, -380, -208, -87], "900 K": [-656, -460, -272, -120]}, "seebeck_coefficient_with_scattering_by_density_of_states_microvolt_per_K": {"300 K": [-378, -186, -29, -16], "600 K": [-472, -276, -103, -33], "900 K": [-543, -346, -163, -50]}, "seebeck_coefficient_by_axis_microvolt_per_K": {"a": {"300 K": [-441, -251, -122, -44], "600 K": [-582, -387, -214, -88], "900 K": [-663, -466, -278, -125]}, "b": {"300 K": [-436, -244, -103, -42], "600 K": [-560, -365, -192, -83], "900 K": [-641, -444, -259, -117]}, "c": {"300 K": [-462, -275, -159, -50], "600 K": [-626, -430, -249, -93], "900 K": [-693, -495, -301, -124]}}, "conductivity_over_relaxation_time_1e18_per_ohm_m_s": {"300 K": [0.062, 0.61, 5.6, 42], "600 K": [0.055, 0.54, 5.1, 41], "900 K": [0.048, 0.48, 4.6, 38]}, "conductivity_over_relaxation_time_by_axis_1e18_per_ohm_m_s": {"a": {"300 K": [0.032, 0.32, 3.0, 24], "600 K": [0.03, 0.29, 2.8, 24], "900 K": [0.027, 0.27, 2.6, 22]}, "b": {"300 K": [0.13, 1.3, 11, 67], "600 K": [0.11, 1.0, 9.4, 65], "900 K": [0.086, 0.85, 8.0, 61]}, "c": {"300 K": [0.023, 0.23, 2.8, 35], "600 K": [0.029, 0.29, 3.1, 34], "900 K": [0.031, 0.31, 3.2, 31]}}, "undoped_seebeck_coefficient_microvolt_per_K": {"900 K": -65}, "undoped_seebeck_coefficient_with_scattering_by_density_of_states_microvolt_per_K": {"900 K": 227}, "undoped_seebeck_coefficient_by_axis_microvolt_per_K": {"a": {"900 K": 318}, "b": {"900 K": -436}, "c": {"900 K": 160}}, "undoped_conductivity_over_relaxation_time_1e18_per_ohm_m_s": {"900 K": 0.00019}, "undoped_conductivity_over_relaxation_time_by_axis_1e18_per_ohm_m_s": {"a": {"900 K": 0.00016}, "b": {"900 K": 0.00025}, "c": {"900 K": 0.00015}}, "undoped_carriers_of_each_sign_per_cm3": {"900 K": 2000000000000000.0}, "fermi_level_above_the_conduction_band_bottom_eV": {"300 K": [-0.06, 0.0, 0.1, 0.3], "600 K": [-0.2, -0.08, 0.06, 0.29], "900 K": [-0.37, -0.19, 0.01, 0.27]}, "conductivity_mass_in_electron_masses": {"300 K": [0.46, 0.46, 0.5, 0.67], "600 K": [0.52, 0.52, 0.55, 0.69], "900 K": [0.59, 0.59, 0.61, 0.73]}, "seebeck_mass_in_electron_masses": {"300 K": [0.66, 0.68, 0.93, 1.5], "600 K": [0.94, 0.96, 1.1, 1.5], "900 K": [1.2, 1.2, 1.3, 1.5]}, "highest_power_factor_over_relaxation_time_1e10_W_per_m_K2_s": {"300 K": 9.8, "600 K": 32, "900 K": 56}, "doping_at_that_power_factor_per_cm3": {"300 K": 3e+20, "600 K": 6e+20, "900 K": 8e+20}, "seebeck_coefficient_at_that_power_factor_microvolt_per_K": {"300 K": -76, "600 K": -107, "900 K": -134}, "with_a_coefficient_of_at_least_100_microvolt_per_K": {"highest_power_factor_over_relaxation_time_1e10_W_per_m_K2_s": {"300 K": 8.9}, "doping_at_that_power_factor_per_cm3": {"300 K": 2e+20}, "seebeck_coefficient_at_that_power_factor_microvolt_per_K": {"300 K": -100}}, "gap_of_these_bands_eV": 1.65}, "ground_state": {"method": "r²SCAN", "program": "dft", "energy_above_hull_meV_per_atom": 0, "magnetic_order": "none"}, "notes_on_the_results": {"notes": ["The bands are r²SCAN's, corrected by a fit to HSE06's own levels at 39 k-points. Near the edges the fit misses a point that is left out of it by about 3 meV, on average.", "The bands have a gap of 1.65 eV, against a gap of 1.44 eV in r²SCAN with spin–orbit coupling.", "Within 0.3 eV of their bottom, the conduction bands have minima at Γ (one valley) and at the zone-boundary point k = (0, 0.5, 0.5) (one valley, shared by 2 bands, 0.11 eV higher). Here k is in the reciprocal axes of the conventional cell. Valleys with a barrier of under 15 meV between them count as one. Where two bands cross, the interpolation can make the crossing look like a valley.", "The sums count the calculated bands' states within 1.2 eV of the band edges, with BoltzTraP2's limit on the Fermi function's argument (fd._FD_XMAX) set to 60. For the second set, our script finds the mean squared velocity at each energy in bins of 0.005 meV, on up to eight randomly shifted k-meshes.", "BoltzTraP2 interpolated the bands from 547 k-points that symmetry leaves distinct, and misses further points near the edges by about 1 meV. The crystal's lattice planes lie up to 8.1 Å apart, so each k-point near a band edge was put on a line of 12 across the zone, at right angles to those planes. As a check, the sums were repeated with lines of half as many, and with a Fourier series that is smoother from one line to the next, each time with other random shifts. That changes the given tables of Seebeck coefficients and conductivities by 4% or less, with a coefficient's size taken as at least 86 μV/K and at most 500.", "The undoped values hang on the gap, and the coefficient above all on the assumption that electrons and holes have the same relaxation time. At 900 K the two sets disagree even in its sign, so the bands alone don't settle it. At 900 K they hold only for a perfect crystal, since a real one's defects can outnumber so few carriers. At 300 and 600 K so few carriers cross the gap that they aren't given.", "The highest power factor is sought among the dopings of 10¹⁷ to 10²¹ per cm³ that give the coefficient the carriers' own sign, and leave the Fermi level within 0.5 eV of the gap. At 300 K its coefficient is under 100 μV/K in size, so the carriers' own conduction of heat would leave a poor thermoelectric."]}, "run_times": {"this_property": ["r²SCAN+SOC single point with band energies, 5 runs (12 atoms, 45 k-points): from 6 s (bands at 9 k-points) to 36 s (bands at 103 k-points) on 16 vCPUs, summing to 99 s.", "Gaussian-process model of a hybrid's correction to the bands, 3 runs: 1 to 2 s each on 4 vCPUs (AMD EPYC), summing to 5 s.", "HSE06+SOC single point with band energies, 2 runs (12 atoms, 16 k-points, light settings): 72 s (bands at 12 k-points) and 86 s (bands at 18 k-points) on 16 vCPUs (AMD EPYC).", "r²SCAN+SOC single point with band energies, 3 runs (12 atoms, 45 k-points): from 43 s (bands at 115 k-points) to 57 s (bands at 114 k-points) on 16 vCPUs (Intel Xeon), summing to 2.6 min.", "BoltzTraP2, band interpolation and Boltzmann transport, 3 runs (12 atoms, 10 bands): from 13 s (547 irreducible k-points) to 18 s (391 irreducible k-points) on 4 vCPUs (AMD EPYC), summing to 49 s.", "BoltzTraP2, band interpolation and search for valleys (12 atoms, 10 bands, 209 irreducible k-points): 7 s on 4 vCPUs (AMD EPYC).", "Together these used 1.9 vCPU-hours."]}}